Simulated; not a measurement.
{"formula": "NaGaO2", "space_group": "R-3m", "property": "dielectric response", "method": {"name": "r²SCAN perturbation theory, at 0 K", "program": "dft", "known_error": "In our tests against measurements, in r²SCAN, electronic permittivities of main-group and closed-shell compounds were typically 4% too high (65 crystals), and static ones under 20 were 4% off (85, mostly measured at room temperature)."}, "notes": ["The indices and the reflectance, at normal incidence, hold well below the gap and above the vibrations, and the polarisability is by Clausius and Mossotti's relation. A single permittivity is a mean over directions, and the single index and the reflectance follow from the mean electronic permittivity. The principal indices are listed lowest first, and the birefringence is their spread.", "Tensors have x along a and y in the plane of a and b, and a Born tensor is that of the atom at its site's listed position, with a row for each direction of the field.", "The listed frequencies are harmonic, at Γ and transverse, with each degenerate set given once. Stability away from Γ wasn't calculated.", "The remaining notes are on the crystal's structure and ground state.", "The gap in r²SCAN is typically 20 to 30% too narrow, by our tests."], "values": {"static_permittivity": 10.1, "electronic_permittivity": 3.3, "ionic_permittivity": 6.82, "refractive_index": 1.82, "principal_refractive_indices": [1.698, 1.873, 1.873], "birefringence": 0.175, "reflectance_below_the_gap": 0.084, "electronic_polarisability_Å3_per_formula_unit": 4.23, "static_permittivity_tensor": [[12.0, 0, 0], [0, 12.0, 0], [0, 0, 6.37]], "electronic_permittivity_tensor": [[3.51, 0, 0], [0, 3.51, 0], [0, 0, 2.88]], "born_charges_e": [{"site": "Na", "mean": 1.07, "tensor": [[0.95, 0, 0], [0, 0.95, 0], [0, 0, 1.32]]}, {"site": "Ga", "mean": 2.91, "tensor": [[3.41, 0, 0], [0, 3.41, 0], [0, 0, 1.9]]}, {"site": "O", "mean": -1.99, "tensor": [[-2.18, 0, 0], [0, -2.18, 0], [0, 0, -1.61]]}], "infrared_active_frequencies_cm-1": [178, 307, 338, 492], "permittivity_that_each_adds": [0.01, 0.67, 5.65, 0.49], "other_optical_frequencies_cm-1": [358, 580], "highest_polar_longitudinal_frequency_cm-1": 631}, "structure": {"cell": {"a": 2.977, "c": 15.946}, "sites": [["Na", "3a", 0, 0, 0], ["Ga", "3b", 0, 0, 0.5], ["O", "6c", 0, 0, 0.2328]], "relaxed_in": "r²SCAN", "starting_structure": "a calculated one from the Materials Cloud three-dimensional crystals database, as copied in the data set Massive Atomic Diversity"}, "ground_state": {"method": "r²SCAN", "program": "dft", "energy_above_hull_meV_per_atom": 16, "magnetic_order": "none"}, "notes_on_the_results": {"notes": ["Of the 6.82 that the ions add to the mean permittivity, 5.65 comes from the vibration at 338 cm⁻¹ (kinetic energy 74% O and 20% Ga) and 0.67 from that at 307 cm⁻¹ (79% Na and 14% O). The polar vibrations' mean frequency, weighted by what each adds and taken over inverse squares, is 341 cm⁻¹.", "The lowest optical vibration's kinetic energy is 76% Na and 24% Ga, and the highest one's 100% O.", "The structure's symmetry forbids piezoelectricity.", "The remaining notes are on the crystal's structure and ground state.", "The crystal lies 16 meV per atom above another structure of this formula, a measured one (COD 1535667) in space group Pna2_1."]}, "run_times": {"this_property": ["r²SCAN DFPT Γ-point phonons, permittivity and Born charges with their ground state (4 atoms, 256 k-points, further k-points of its own for the field's response): 21 s on 4 vCPUs (Intel Xeon)."]}}